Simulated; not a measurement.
{"formula": "KLiCeSe3", "space_group": "P2_1/m", "property": "effective masses", "method": {"name": "r²SCAN+rVV10 without spin–orbit coupling or phonons, as the bare bands' conductivity masses, averaged over each edge's carriers at 300 K", "program": "The DFT code and BoltzTraP2 26.3.1"}, "notes": ["A carrier's mass is the harmonic mean over directions.", "The distance to the next band is the least at one k-point, among the states within 0.1 eV of the edge.", "A density-of-states mass gives the effective density of states at 300 K, and can lie under the conductivity mass where a band isn't parabolic.", "Values are capped at 50 mₑ. A heavier mass is only rough, and the interpolation's noise can make it far too light.", "Coordinates of k are in the reciprocal axes of the conventional cell.", "The remaining notes are on the crystal's structure and ground state.", "r²SCAN leaves the 4f electron of trivalent Ce at the Fermi level, which can make an insulator a metal. A partly filled 4f shell has several states in r²SCAN, and a calculation can end in one that is up to 0.1 eV per atom above the lowest."], "caution": "Some of these results are doubtful; see the notes after them.", "values": {"electron_mass_mₑ": "over 50", "electron_masses_by_direction_mₑ": {"along b": 30, "at 16° from [101]": "over 50", "at 13° from [10−1]": "over 50"}, "electron_density_of_states_mass_mₑ": 27, "effective_density_of_conduction_states_at_300_K_per_cm3": 3.5e+21, "conduction_bottom_at": "Γ", "distance_to_the_next_conduction_band_eV": 0.0, "hole_mass_mₑ": 4.1, "hole_masses_by_direction_mₑ": {"at 14° from the normal to the bc plane": 3.6, "along b": 4.0, "at 14° from c": 4.9}, "hole_density_of_states_mass_mₑ": 6.2, "effective_density_of_valence_states_at_300_K_per_cm3": 3.9e+20, "valence_top_at": "near k = (0.41, 0.06, 0.23)", "distance_to_the_next_valence_band_eV": 0.07}, "structure": {"cell": {"a": 8.87, "b": 4.274, "c": 9.301, "beta": 104.44}, "sites": [["K", "2e", 0.2014, 0.25, 0.2497], ["Li", "2e", 0.0807, 0.25, 0.5913], ["Ce", "2e", 0.68, 0.25, 0.159], ["Se", "2e", 0.1184, 0.25, 0.8707], ["Se", "2e", 0.5412, 0.25, 0.8402], ["Se", "2e", 0.7912, 0.25, 0.4642]], "relaxed_in": "r²SCAN+rVV10", "starting_structure": "a calculated one from the Alexandria database"}, "ground_state": {"method": "r²SCAN+rVV10", "program": "dft", "energy_above_hull_meV_per_atom": 47, "magnetic_order": "none"}, "notes_on_the_results": {"notes": ["The conduction band comes within 0.02 eV of its bottom at a point near k = (0.41, 0.06, 0.23) too.", "Electrons, whose edge lies at Γ: 29.6 mₑ along b, 1400 at 16° from [101] and 4600 at 13° from [10−1], with a harmonic mean of 86. Their band comes within 0.02 eV of that edge at a point near k = (0.41, 0.06, 0.23), where the gap counts as direct. Their density-of-states mass, with all bands and valleys, is 26.9 mₑ. At the edge's own wavevector, the next band lies 0.04 eV higher. Among the states within 0.1 eV of the edge, that vertical distance falls to zero.", "HSE06 puts the conduction bottom at zone-boundary point k = (0, 0.5, 0.5), so the electrons' masses may differ from these.", "With spin–orbit coupling the conduction bottom is at a point near k = (0.29, 0.46, −0.33), so the electrons' masses may differ from these.", "The conduction band may be cerium's 4f, which r²SCAN misplaces.", "The remaining notes are on the crystal's structure and ground state.", "At its size, the gap in r²SCAN+rVV10 is typically 20 to 40% too narrow, by our tests, and can be under half the real one.", "Its Ce comes out tetravalent, with no moment, which is doubtful in a compound without N, O, F or Cl: in our tests Ce was trivalent in all 30 such compounds that had a gap and a measured structure, though most of their formulas ask for that. So the real crystal, if it exists, may have moments on Ce, and then a narrower gap or none, whatever the method's usual error."], "on_the_method": {"known_error": "We have no test on bands as narrow as its electrons' and holes', whose masses depend strongly on the functional, and whose real carriers often hop as small polarons."}}, "run_times": {"this_property": ["r²SCAN+rVV10 single point with band energies, 5 runs (12 atoms, 30 k-points): from 8 s (bands at 48 k-points) to 21 s (bands at 212 k-points) on 16 vCPUs, summing to 71 s.", "r²SCAN+rVV10 single point with band energies (12 atoms, 30 k-points, bands at 1 k-point): 9 s on 4 vCPUs (Intel Xeon).", "BoltzTraP2, band interpolation and Boltzmann transport (12 atoms, 20 bands, 485 irreducible k-points): 9 s on 4 vCPUs (AMD EPYC).", "Together these used 20 vCPU-minutes."]}}